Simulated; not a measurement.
{"subject": "A step of wet etching: the Si–O bond of SiF₃–OSiF₃, attacked in water by H₃PO₄, with 3 further water molecules", "context": "The cluster is a free molecule that stands for one site of SiO₂, with no lattice to hold it. The etchant is met in hot phosphoric acid. Clusters and etchants are crossed systematically, so this needn't be a workable etch, and one step's rate isn't a film's etch rate.", "cluster_smiles": "F[Si](F)(F)[O:2][Si:1](F)(F)F", "etchant_smiles": "[OH:3]P(O)(O)=O", "numbered_atoms": "1 is the centre, 2 leaves it, and 3 or an atom like it attacks. Protons on N, O, S and halogens are free to move, so the names are of the starting forms.", "total_charge": 0, "method": {"search": "A learned potential (OrbMol-v2), with a correction for the solvent that we fitted to DFT, searched at random for the complexes, intermediates and saddles, with protons passing directly or by way of the other molecules. It kept only paths on which the named etchant breaks the named bond, though a water may bind the centre too, and which leave the cluster's other bonds whole. So an attack by another of the molecules, on another bond or on a capping group may be faster. Most of that search ran on a quicker network that we taught to copy the potential, which then refined the lowest. All structures are closed shells, so no path by way of radicals, or of the solid's own electrons and holes, was searched.", "structures_and_vibrations": "B3LYP-D4 in PySCF, in a C-PCM continuum of water with SMD's radii (but at least 2 Å for metals), then converged the lowest candidates, followed each saddle downhill to both its ends by relaxations in short steps, and gave the vibrations, by differences of its forces. Its basis is def2-SVP on H to F, and def2-TZVP on heavier atoms without the main groups' f functions, with diffuse functions on N, chalcogens and halogens. Every structure, vibration and energy here is from DFT or beyond. ", "energies": "Final energies are single points by PySCF, in the def2-TZVPD basis with density fitting, in SMD's continuum of water at 25 °C, with SMD18's radii for Br and I and at least 2 Å for each metal. Elements past Kr have def2's scalar-relativistic core potentials, and there is no other relativity, no spin–orbit coupling and no counterpoise correction. The second continuum is C-PCM, with 1.2 times the van der Waals radii (1.32 Å for H, and at least 2.4 Å for metals) and no surface tensions. The values in a vacuum are on the same structures. There most ions with two or more negative charges don't bind their last electrons, which only the basis holds in. CCSD(T) is a composite estimate of its basis limit in a vacuum, with ωB97M-V's solvation energy added: Hartree–Fock in quadruple zeta, MP2's correlation extrapolated from triple and quadruple zeta (both by PySCF), and Psi4's DLPNO-CCSD(T) less its local MP2 in triple zeta, with its normal cut-offs, but for a tight one on pairs and looser ones on triples. The bases are jun-cc-pV(n+d)Z for H, B to F and Al to Cl, cc-pwCVnZ for the d block, and aug-cc-pwCVnZ less its highest diffuse shell for the heavier p block, with core potentials from Cu on. The d block's outer cores and the heavier p block's d shells are correlated, and other cores are frozen. On 14 small reactions of ours, the local approximation was 0.014 eV (0.6% of their mean size) from canonical CCSD(T) on average, and at most 0.04 eV (3%), and bound every complex a little too weakly.", "charges_and_bond_orders": "Charges, Wiberg's bond orders (both in intrinsic atomic orbitals) and frontier levels are ωB97M-V's in SMD. Atoms are numbered by their lines in that point's own structure, and angles are in degrees.", "free_energies": "A free energy adds to each method's energy the zero-point and thermal terms of a rigid rotor and harmonic oscillator, with Grimme's free-rotor entropy for soft modes, at 1 mol/L. Each state is the lowest arrangement that was found for it, with no symmetry number or entropy of conformers, so values are for one bond. Changes of conformer and of hydrogen bonds, the moves of protons away from an intermediate's centre or within the reactants' and products' complexes, and a metal's uptake of water are all taken to be fast.", "barriers_and_rates": "The barrier is the largest rise in free energy along the path, from the separate reactants, their complex, or any intermediate that is reached before that rise's top. B3LYP-D4, with estimated thermal terms, judges which minima off the path are so reached. But where such a minimum seemed deep enough to raise the barrier, and its way in lay within about 30 kJ/mol of that top, ωB97M-V at 25 °C settles it for all methods. Every method's barrier is along the path that is lowest by ωB97M-V, which needn't be its own lowest. Rates are Eyring's, with no tunnelling or recrossing. The continuum is that of pure water at 25 °C at every temperature, which is a rough stand-in for a hot or concentrated bath, and its own entropy is counted in the energy. Bringing molecules together costs a gas's entropy here, so a barrier from the separate reactants probably grows too fast with temperature, by roughly 15 kJ/mol in 100 K, and these rates give no reliable activation energy."}, "known_errors": "These calculations missed their check against measurements, in every method. On 31 measured rates of molecules in water, ωB97M-V's barriers are 13 kJ/mol (17%) off on average, which is over a hundredfold in rate. It orders 49 of 53 clearly different pairs of molecules' rates rightly, but its differences are about as far off as the measured ones are large. Against 19 etch rates of Si, Ge and their compounds, each taken as one site's barrier, it's 27 kJ/mol (30%) off, and orders only 16 of 21 clear pairs rightly, so it doesn't predict selectivities. Its 22 activation energies are 30 kJ/mol (51%) too low on average. No molecule tested an oxidation, fluoride's attack on Si, or any bond of Si or Ge but Si–O, and nothing tested HfO₂, ZrO₂, a low-k film or any III–V compound but AlN. For Si–O bonds, ωB97M-V's barriers are 13 kJ/mol (19%) too high on average for four methylsiloxanes with H₃O⁺ and OH⁻, but 30 (30%) too low against six etch rates of silica. In our own tests, three new searches in place of the one, with an earlier and less thorough way of following them up, moved 102 barriers by 4 kJ/mol (6%) on average, 13 of them by over 10, and by at most 26. Converging and vibrating the structures again in a triple-zeta basis on every atom moved 21 smaller cases' barriers by 1.2 kJ/mol (1.4%) on average, and by at most 4. The forces leave out the grid's response. Adding it, on a finer grid, moved 34 structures' free energies by 0.3 kJ/mol on average (0.4% of a typical barrier), and by at most 3.", "separate_reactants": {"about": "The zero of every level is the cluster alone at 1 mol/L, and the etchant together with its waters at 1 mol/L, each in the continuum.", "cluster": {"centre": "Si6", "centre's_charge": 2.19, "centre's_neighbours": [{"atoms": "Si6–O5", "group": "O(Si), which leaves", "length_ang": 1.591, "bond_order": 0.72, "charge": -1.03, "hydrogen_bonds_accepted": 0}, {"atoms": "Si6–F7", "group": "F", "length_ang": 1.576, "bond_order": 0.68, "charge": -0.56, "hydrogen_bonds_accepted": 0, "angle_from_the_leaving_atom": 111}, {"atoms": "Si6–F8", "group": "F", "length_ang": 1.577, "bond_order": 0.68, "charge": -0.56, "hydrogen_bonds_accepted": 0, "angle_from_the_leaving_atom": 111}, {"atoms": "Si6–F9", "group": "F", "length_ang": 1.577, "bond_order": 0.68, "charge": -0.56, "hydrogen_bonds_accepted": 0, "angle_from_the_leaving_atom": 111}], "highest_filled_eV": -14.073, "lowest_empty_eV": 0.413}, "etchant_with_its_waters": {"molecules": "H₃PO₄ + 3 H₂O", "highest_filled_eV": -11.023, "imaginary_modes_counted_as_real_per_cm": ["14i"]}}, "mechanism": "associative: the centre takes a new group, and the bond breaks afterwards", "lowest_path_found": [{"point": "the reactants' complex", "molecules": "Si₂OF₆ + H₃PO₄ + 3 H₂O", "free_energy_at_25_C_kJ_per_mol": {"ωB97M-V": 14.4, "PBE0-D3(BJ)": 19.2, "r²SCAN-D4": 10.6, "LC-ωPBE-D3(BJ)": 19.7, "ωB97M-V in C-PCM": 15.2}, "energy_without_thermal_terms_by_ωB97M-V_kJ_per_mol": -49.8, "centre": "Si6", "centre's_charge": 2.13, "centre's_neighbours": [{"atoms": "Si6–O5", "group": "O(Si), which leaves", "length_ang": 1.61, "bond_order": 0.72, "charge": -1.02, "hydrogen_bonds_accepted": 0}, {"atoms": "Si6–F7", "group": "F", "length_ang": 1.581, "bond_order": 0.66, "charge": -0.56, "hydrogen_bonds_accepted": 0, "angle_from_the_leaving_atom": 116}, {"atoms": "Si6–F8", "group": "F", "length_ang": 1.581, "bond_order": 0.67, "charge": -0.56, "hydrogen_bonds_accepted": 0, "angle_from_the_leaving_atom": 116}, {"atoms": "Si6–F9", "group": "F", "length_ang": 1.594, "bond_order": 0.65, "charge": -0.58, "hydrogen_bonds_accepted": 0, "angle_from_the_leaving_atom": 104}]}, {"point": "saddle 1", "what": "Between the two ends of its descents, Si6–O14 forms and H20 moves from O13 to O17.", "unstable_mode_per_cm": "132i", "that_mode_mostly_changes": ["Si6–O14"], "free_energy_at_25_C_kJ_per_mol": {"ωB97M-V": 15.1, "PBE0-D3(BJ)": 20.3, "r²SCAN-D4": 12.1, "LC-ωPBE-D3(BJ)": 18.2, "ωB97M-V in C-PCM": 18.1}, "energy_without_thermal_terms_by_ωB97M-V_kJ_per_mol": -48.1, "centre": "Si6", "centre's_charge": 2.1, "centre's_neighbours": [{"atoms": "Si6–O5", "group": "O(Si), which leaves", "length_ang": 1.621, "bond_order": 0.7, "charge": -1.01, "hydrogen_bonds_accepted": 0}, {"atoms": "Si6–F7", "group": "F", "length_ang": 1.593, "bond_order": 0.65, "charge": -0.56, "hydrogen_bonds_accepted": 0, "angle_from_the_leaving_atom": 118}, {"atoms": "Si6–F8", "group": "F", "length_ang": 1.608, "bond_order": 0.62, "charge": -0.59, "hydrogen_bonds_accepted": 0, "angle_from_the_leaving_atom": 100}, {"atoms": "Si6–F9", "group": "F", "length_ang": 1.586, "bond_order": 0.66, "charge": -0.56, "hydrogen_bonds_accepted": 0, "angle_from_the_leaving_atom": 119}, {"atoms": "Si6–O14", "group": "O(P)", "length_ang": 2.317, "bond_order": 0.2, "charge": -0.99, "hydrogen_bonds_accepted": 1, "angle_from_the_leaving_atom": 78}], "other_changing_bonds": [{"atoms": "O13–H20", "length_ang": 1.043, "bond_order": 0.62}, {"atoms": "O17–H20", "length_ang": 1.49, "bond_order": 0.21}]}, {"point": "intermediate 1", "what": "an adduct", "molecules": "Si₂H₂PO₅F₆⁻ + H₃O⁺ + 2 H₂O", "free_energy_at_25_C_kJ_per_mol": {"ωB97M-V": 0.0, "PBE0-D3(BJ)": -1.1, "r²SCAN-D4": -7.2, "LC-ωPBE-D3(BJ)": -3.2, "ωB97M-V in C-PCM": 11.8}, "energy_without_thermal_terms_by_ωB97M-V_kJ_per_mol": -74.1, "centre": "Si6", "centre's_charge": 2.03, "centre's_neighbours": [{"atoms": "Si6–O5", "group": "O(Si), which leaves", "length_ang": 1.669, "bond_order": 0.63, "charge": -1.02, "hydrogen_bonds_accepted": 0}, {"atoms": "Si6–F7", "group": "F", "length_ang": 1.691, "bond_order": 0.51, "charge": -0.61, "hydrogen_bonds_accepted": 1, "angle_from_the_leaving_atom": 90}, {"atoms": "Si6–F8", "group": "F", "length_ang": 1.705, "bond_order": 0.5, "charge": -0.62, "hydrogen_bonds_accepted": 0, "angle_from_the_leaving_atom": 91}, {"atoms": "Si6–F9", "group": "F", "length_ang": 1.621, "bond_order": 0.63, "charge": -0.58, "hydrogen_bonds_accepted": 0, "angle_from_the_leaving_atom": 121}, {"atoms": "Si6–O14", "group": "O(P)", "length_ang": 1.681, "bond_order": 0.62, "charge": -0.97, "hydrogen_bonds_accepted": 0, "angle_from_the_leaving_atom": 120}], "imaginary_modes_counted_as_real_per_cm": ["13i"]}, {"point": "saddle 2", "what": "Between the two ends of its descents, Si6–O17 forms.", "unstable_mode_per_cm": "64i", "that_mode_mostly_changes": ["Si6–O17"], "free_energy_at_25_C_kJ_per_mol": {"ωB97M-V": 18.2, "PBE0-D3(BJ)": 21.9, "r²SCAN-D4": 13.3, "LC-ωPBE-D3(BJ)": 17.5, "ωB97M-V in C-PCM": 26.6}, "energy_without_thermal_terms_by_ωB97M-V_kJ_per_mol": -57.3, "centre": "Si6", "centre's_charge": 2.02, "centre's_neighbours": [{"atoms": "Si6–O5", "group": "O(Si), which leaves", "length_ang": 1.727, "bond_order": 0.56, "charge": -1.03, "hydrogen_bonds_accepted": 0}, {"atoms": "Si6–F7", "group": "F", "length_ang": 1.68, "bond_order": 0.54, "charge": -0.6, "hydrogen_bonds_accepted": 1, "angle_from_the_leaving_atom": 165}, {"atoms": "Si6–F8", "group": "F", "length_ang": 1.653, "bond_order": 0.58, "charge": -0.6, "hydrogen_bonds_accepted": 0, "angle_from_the_leaving_atom": 89}, {"atoms": "Si6–F9", "group": "F", "length_ang": 1.616, "bond_order": 0.61, "charge": -0.59, "hydrogen_bonds_accepted": 0, "angle_from_the_leaving_atom": 98}, {"atoms": "Si6–O14", "group": "O(P)", "length_ang": 1.714, "bond_order": 0.58, "charge": -0.97, "hydrogen_bonds_accepted": 0, "angle_from_the_leaving_atom": 89}, {"atoms": "Si6–O17", "group": "OH₂", "length_ang": 2.975, "bond_order": 0.05, "charge": -0.72, "hydrogen_bonds_accepted": 1, "angle_from_the_leaving_atom": 83}]}, {"point": "intermediate 2", "what": "an adduct", "molecules": "Si₂H₅PO₆F₆ + 2 H₂O", "free_energy_at_25_C_kJ_per_mol": {"ωB97M-V": -8.3, "PBE0-D3(BJ)": 0.4, "r²SCAN-D4": -8.5, "LC-ωPBE-D3(BJ)": -9.3, "ωB97M-V in C-PCM": 0.9}, "energy_without_thermal_terms_by_ωB97M-V_kJ_per_mol": -83.1, "centre": "Si6", "centre's_charge": 1.96, "centre's_neighbours": [{"atoms": "Si6–O5", "group": "O(Si), which leaves", "length_ang": 1.724, "bond_order": 0.55, "charge": -1.02, "hydrogen_bonds_accepted": 0}, {"atoms": "Si6–F7", "group": "F", "length_ang": 1.664, "bond_order": 0.54, "charge": -0.63, "hydrogen_bonds_accepted": 0, "angle_from_the_leaving_atom": 93}, {"atoms": "Si6–F8", "group": "F", "length_ang": 1.661, "bond_order": 0.54, "charge": -0.63, "hydrogen_bonds_accepted": 0, "angle_from_the_leaving_atom": 95}, {"atoms": "Si6–F9", "group": "F", "length_ang": 1.706, "bond_order": 0.49, "charge": -0.61, "hydrogen_bonds_accepted": 1, "angle_from_the_leaving_atom": 94}, {"atoms": "Si6–O14", "group": "O(P)", "length_ang": 1.844, "bond_order": 0.44, "charge": -0.96, "hydrogen_bonds_accepted": 0, "angle_from_the_leaving_atom": 90}, {"atoms": "Si6–O16", "group": "OH₂", "length_ang": 1.901, "bond_order": 0.4, "charge": -0.68, "hydrogen_bonds_accepted": 0, "angle_from_the_leaving_atom": 179}]}, {"point": "saddle 3", "what": "Between the two ends of its descents, Si6–O5 breaks, H18 moves from O16 to O10 and H20 moves from O13 to O5.", "unstable_mode_per_cm": "42i", "that_mode_mostly_changes": ["O5–Si6"], "free_energy_at_25_C_kJ_per_mol": {"ωB97M-V": 31.4, "PBE0-D3(BJ)": 35.1, "r²SCAN-D4": 26.0, "LC-ωPBE-D3(BJ)": 31.0, "ωB97M-V in C-PCM": 36.5}, "energy_without_thermal_terms_by_ωB97M-V_kJ_per_mol": -37.7, "centre": "Si6", "centre's_charge": 2.03, "centre's_neighbours": [{"atoms": "Si6–O5", "group": "OH(Si), which leaves", "length_ang": 2.865, "bond_order": 0.05, "charge": -0.92, "hydrogen_bonds_accepted": 0}, {"atoms": "Si6–F7", "group": "F", "length_ang": 1.613, "bond_order": 0.61, "charge": -0.59, "hydrogen_bonds_accepted": 0, "angle_from_the_leaving_atom": 179}, {"atoms": "Si6–F8", "group": "F", "length_ang": 1.636, "bond_order": 0.59, "charge": -0.59, "hydrogen_bonds_accepted": 0, "angle_from_the_leaving_atom": 73}, {"atoms": "Si6–F9", "group": "F", "length_ang": 1.653, "bond_order": 0.57, "charge": -0.61, "hydrogen_bonds_accepted": 0, "angle_from_the_leaving_atom": 82}, {"atoms": "Si6–O14", "group": "O(P)", "length_ang": 1.686, "bond_order": 0.61, "charge": -0.98, "hydrogen_bonds_accepted": 0, "angle_from_the_leaving_atom": 75}, {"atoms": "Si6–O17", "group": "OH₂", "length_ang": 1.816, "bond_order": 0.46, "charge": -0.69, "hydrogen_bonds_accepted": 0, "angle_from_the_leaving_atom": 83}], "other_changing_bonds": [{"atoms": "O10–H18", "length_ang": 1.043, "bond_order": 0.62}, {"atoms": "O13–H20", "length_ang": 1.534, "bond_order": 0.17}, {"atoms": "O16–H18", "length_ang": 1.479, "bond_order": 0.21}]}, {"point": "the products' complex", "molecules": "SiH₃PO₅F₃⁻ + SiHOF₃ + H₃O⁺ + H₂O", "free_energy_at_25_C_kJ_per_mol": {"ωB97M-V": 18.5, "PBE0-D3(BJ)": 19.8, "r²SCAN-D4": 12.1, "LC-ωPBE-D3(BJ)": 14.8, "ωB97M-V in C-PCM": 34.6}, "energy_without_thermal_terms_by_ωB97M-V_kJ_per_mol": -54.5, "centre": "Si6", "centre's_charge": 2.03, "centre's_neighbours": [{"atoms": "Si6–O5", "group": "OH(Si), which leaves", "length_ang": 4.322, "bond_order": 0, "charge": -0.92, "hydrogen_bonds_accepted": 0}, {"atoms": "Si6–F7", "group": "F", "length_ang": 1.685, "bond_order": 0.54, "charge": -0.64, "hydrogen_bonds_accepted": 0}, {"atoms": "Si6–F8", "group": "F", "length_ang": 1.624, "bond_order": 0.6, "charge": -0.59, "hydrogen_bonds_accepted": 0}, {"atoms": "Si6–F9", "group": "F", "length_ang": 1.628, "bond_order": 0.6, "charge": -0.59, "hydrogen_bonds_accepted": 0}, {"atoms": "Si6–O12", "group": "O(P)", "length_ang": 1.775, "bond_order": 0.5, "charge": -0.97, "hydrogen_bonds_accepted": 0}, {"atoms": "Si6–O17", "group": "OH", "length_ang": 1.675, "bond_order": 0.67, "charge": -0.85, "hydrogen_bonds_accepted": 1}]}], "barrier": {"at_25_C_kJ_per_mol": {"ωB97M-V": 39.6, "PBE0-D3(BJ)": 36.2, "r²SCAN-D4": 34.5, "LC-ωPBE-D3(BJ)": 40.3, "ωB97M-V in C-PCM": 36.5}, "range_over_the_methods_kJ_per_mol": 5.8, "that_range_as_percent_of_ωB97M-V's_barrier": 15, "by_ωB97M-V_it_runs": "from intermediate 2 to saddle 3", "its_parts_by_ωB97M-V_kJ_per_mol": {"energy_in_a_vacuum": 43.3, "the_continuum": 2.1, "zero_point_energy": -4.4, "thermal_enthalpy": -0.8, "minus_T_times_entropy": -0.6}, "the_same_rise_by_the_structures'_B3LYP-D4_kJ_per_mol": 39.5}, "rates": [{"celsius": 25, "barrier_by_ωB97M-V_kJ_per_mol": 39.6, "log10_of_the_rate_per_second_with_1_mol_per_L_of_etchant": {"ωB97M-V": 5.8, "PBE0-D3(BJ)": 6.5, "r²SCAN-D4": 6.7, "LC-ωPBE-D3(BJ)": 5.7, "ωB97M-V in C-PCM": 6.4}, "log10_of_the_dilute_rate_constant_from_the_separate_reactants_by_ωB97M-V_L_per_mol_s": 7.3}, {"celsius": 80, "barrier_by_ωB97M-V_kJ_per_mol": 43.8, "log10_of_the_rate_per_second_with_1_mol_per_L_of_etchant": {"ωB97M-V": 6.4, "PBE0-D3(BJ)": 5.8, "r²SCAN-D4": 7.2, "LC-ωPBE-D3(BJ)": 6.4, "ωB97M-V in C-PCM": 5.6}}, {"celsius": 160, "barrier_by_ωB97M-V_kJ_per_mol": 61.9, "log10_of_the_rate_per_second_with_1_mol_per_L_of_etchant": {"ωB97M-V": 5.5, "PBE0-D3(BJ)": 5.0, "r²SCAN-D4": 6.1, "LC-ωPBE-D3(BJ)": 5.5, "ωB97M-V in C-PCM": 4.9}}], "another_path": {"mechanism": "associative: the centre takes a new group, and the bond breaks afterwards", "points": ["the reactants' complex", "saddle 1", "intermediate 1", {"point": "saddle 4", "what": "Between the two ends of its descents, Si6–O5 breaks and H21 moves from O15 to O5.", "unstable_mode_per_cm": "257i", "that_mode_mostly_changes": ["O5–H21", "O15–H21"], "free_energy_at_25_C_kJ_per_mol": {"ωB97M-V": 46.4, "PBE0-D3(BJ)": 43.4, "r²SCAN-D4": 34.2, "LC-ωPBE-D3(BJ)": 46.2, "ωB97M-V in C-PCM": 51.3}, "energy_without_thermal_terms_by_ωB97M-V_kJ_per_mol": -14.0, "centre": "Si6", "centre's_charge": 2.12, "centre's_neighbours": [{"atoms": "Si6–O5", "group": "O(Si), which leaves", "length_ang": 2.541, "bond_order": 0.13, "charge": -1.0, "hydrogen_bonds_accepted": 1}, {"atoms": "Si6–F7", "group": "F", "length_ang": 1.581, "bond_order": 0.67, "charge": -0.56, "hydrogen_bonds_accepted": 0, "angle_from_the_leaving_atom": 76}, {"atoms": "Si6–F8", "group": "F", "length_ang": 1.584, "bond_order": 0.66, "charge": -0.56, "hydrogen_bonds_accepted": 0, "angle_from_the_leaving_atom": 76}, {"atoms": "Si6–F9", "group": "F", "length_ang": 1.6, "bond_order": 0.64, "charge": -0.58, "hydrogen_bonds_accepted": 0, "angle_from_the_leaving_atom": 175}, {"atoms": "Si6–O14", "group": "O(P)", "length_ang": 1.608, "bond_order": 0.72, "charge": -0.97, "hydrogen_bonds_accepted": 0, "angle_from_the_leaving_atom": 81}], "other_changing_bonds": [{"atoms": "O5–H21", "length_ang": 1.248, "bond_order": 0.37}, {"atoms": "O15–H21", "length_ang": 1.166, "bond_order": 0.46}]}, "the products' complex"], "barrier_at_25_C_kJ_per_mol": {"ωB97M-V": 54.6, "PBE0-D3(BJ)": 44.4, "r²SCAN-D4": 42.7, "LC-ωPBE-D3(BJ)": 55.5, "ωB97M-V in C-PCM": 51.3}}, "other_minima": [{"point": "intermediate 3", "what": "an adduct", "molecules": "Si₂HO₂F₆⁻ + H₄PO₄⁺ + 2 H₂O", "free_energy_at_25_C_kJ_per_mol": {"ωB97M-V": 5.0, "PBE0-D3(BJ)": 3.9, "r²SCAN-D4": -4.1, "LC-ωPBE-D3(BJ)": 0.7, "ωB97M-V in C-PCM": 10.0}, "energy_without_thermal_terms_by_ωB97M-V_kJ_per_mol": -55.2, "centre": "Si6", "centre's_charge": 2.03, "centre's_neighbours": [{"atoms": "Si6–O5", "group": "O(Si), which leaves", "length_ang": 1.673, "bond_order": 0.62, "charge": -1.02, "hydrogen_bonds_accepted": 0}, {"atoms": "Si6–F7", "group": "F", "length_ang": 1.68, "bond_order": 0.53, "charge": -0.64, "hydrogen_bonds_accepted": 0, "angle_from_the_leaving_atom": 91}, {"atoms": "Si6–F8", "group": "F", "length_ang": 1.712, "bond_order": 0.48, "charge": -0.61, "hydrogen_bonds_accepted": 1, "angle_from_the_leaving_atom": 91}, {"atoms": "Si6–F9", "group": "F", "length_ang": 1.629, "bond_order": 0.61, "charge": -0.59, "hydrogen_bonds_accepted": 0, "angle_from_the_leaving_atom": 118}, {"atoms": "Si6–O16", "group": "OH", "length_ang": 1.68, "bond_order": 0.66, "charge": -0.84, "hydrogen_bonds_accepted": 1, "angle_from_the_leaving_atom": 120}], "imaginary_modes_counted_as_real_per_cm": ["20i"]}], "ways_into_side_wells": [{"from": "intermediate 2", "to": "intermediate 3", "point": "saddle 5", "what": "Between the two ends of its descents, Si6–O14 breaks and H24 moves from O16 to O15.", "unstable_mode_per_cm": "54i", "that_mode_mostly_changes": ["Si6–O14"], "free_energy_at_25_C_kJ_per_mol": {"ωB97M-V": 28.5, "PBE0-D3(BJ)": 36.2, "r²SCAN-D4": 24.8, "LC-ωPBE-D3(BJ)": 29.5, "ωB97M-V in C-PCM": 41.1}, "energy_without_thermal_terms_by_ωB97M-V_kJ_per_mol": -45.7, "centre": "Si6", "centre's_charge": 2.01, "centre's_neighbours": [{"atoms": "Si6–O5", "group": "O(Si), which leaves", "length_ang": 1.693, "bond_order": 0.6, "charge": -1.01, "hydrogen_bonds_accepted": 0}, {"atoms": "Si6–F7", "group": "F", "length_ang": 1.626, "bond_order": 0.59, "charge": -0.6, "hydrogen_bonds_accepted": 0, "angle_from_the_leaving_atom": 103}, {"atoms": "Si6–F8", "group": "F", "length_ang": 1.664, "bond_order": 0.54, "charge": -0.63, "hydrogen_bonds_accepted": 0, "angle_from_the_leaving_atom": 91}, {"atoms": "Si6–F9", "group": "F", "length_ang": 1.713, "bond_order": 0.49, "charge": -0.6, "hydrogen_bonds_accepted": 1, "angle_from_the_leaving_atom": 89}, {"atoms": "Si6–O14", "group": "O(P)", "length_ang": 2.705, "bond_order": 0.08, "charge": -1.02, "hydrogen_bonds_accepted": 0, "angle_from_the_leaving_atom": 73}, {"atoms": "Si6–O16", "group": "OH", "length_ang": 1.713, "bond_order": 0.61, "charge": -0.81, "hydrogen_bonds_accepted": 1, "angle_from_the_leaving_atom": 152}], "other_changing_bonds": [{"atoms": "O15–H24", "length_ang": 1.089, "bond_order": 0.55}, {"atoms": "O16–H24", "length_ang": 1.361, "bond_order": 0.28}], "other_imaginary_modes_counted_as_real_per_cm": ["29i"]}], "net_reaction": {"about": "That bond's reaction with the neutral reagent, between separate molecules in the continuum with no explicit water, each at 1 mol/L but for water, which is pure. Against eight measured equilibria, ωB97M-V's net reactions are 28 kJ/mol (109%) too favourable for the four in which HF replaces a borate's OH, and 6 (47%) off on average for the rest.", "smiles": "F[Si](F)(F)O[Si](F)(F)F + O=P(O)(O)O >> O=P(O)(O)O[Si](F)(F)F + O[Si](F)(F)F", "free_energy_at_25_C_kJ_per_mol": {"ωB97M-V": 9.2, "PBE0-D3(BJ)": 9.4, "r²SCAN-D4": 10.1, "LC-ωPBE-D3(BJ)": 9.1, "CCSD(T)": 11.2, "ωB97M-V in C-PCM": 10.7}, "energy_without_thermal_terms_by_ωB97M-V_kJ_per_mol": 10.4}, "other_saddles_or_held_points": {"about": "These are the structures' own B3LYP-D4 energies, with no thermal terms, above the reactants' complex. None is on the paths above.", "list": [{"between": ["the products' complex", "a side reaction's product"], "is_a_saddle": true, "energy_kJ_per_mol": 7.3, "changing_bonds_ang": ["Si–O 2.92", "O–Si 2.41", "O–H 1.47", "O–H 1.05"]}, {"between": ["an adduct", "a side reaction's product"], "is_a_saddle": true, "energy_kJ_per_mol": 8.4, "changing_bonds_ang": ["Si–O 2.77", "O–H 1.22", "O–H 1.19"]}, {"between": ["intermediate 2", "an adduct"], "is_a_saddle": true, "energy_kJ_per_mol": 9.0, "changing_bonds_ang": ["O–H 1.22", "O–H 1.20"]}, {"between": ["the products' complex", "an adduct"], "is_a_saddle": true, "energy_kJ_per_mol": 10.3, "changing_bonds_ang": ["O–Si 2.88"]}, {"between": ["the products' complex", "an adduct"], "is_a_saddle": true, "energy_kJ_per_mol": 16.4, "changing_bonds_ang": ["O–Si 2.68", "O–H 1.06", "O–H 1.43"]}]}, "starts_in_the_search": 9000, "series": ["SiF₃ bound to another Si through O, in which what changes is the group that leaves", "SiF₃–OSiF₃ with each etchant"], "structures_ang": {"the separate cluster": ["F -2.474 0.191 0.785", "Si -1.164 -0.685 0.840", "F -0.711 -0.803 2.345", "F -1.514 -2.130 0.315", "O -0.014 -0.032 -0.045", "Si 1.161 0.679 -0.849", "F 1.416 -0.051 -2.223", "F 2.501 0.647 -0.019", "F 0.798 2.184 -1.148"], "the reactants' complex": ["F -3.032 -1.001 -0.108", "Si -2.446 -0.401 -1.448", "F -3.600 -0.670 -2.512", "F -1.238 -1.262 -1.994", "O -2.248 1.196 -1.474", "Si -1.404 2.392 -0.805", "F 0.134 2.440 -1.168", "F -1.654 2.653 0.734", "F -1.985 3.706 -1.495", "O -0.020 -1.776 1.698", "P -0.280 -0.244 1.585", "O -1.536 0.034 2.494", "O 0.888 0.544 2.254", "O -0.562 0.199 0.184", "O 1.571 -2.779 -0.022", "O 3.032 0.743 0.880", "O 1.794 -0.371 -1.277", "H 0.617 -2.202 1.002", "H -1.450 -0.213 3.432", "H 1.763 0.643 1.712", "H 1.736 -2.012 -0.623", "H 1.131 -3.449 -0.569", "H 3.288 1.668 0.737", "H 2.737 0.409 -0.004", "H 0.901 -0.083 -0.992", "H 1.865 -0.163 -2.221"], "saddle 1": ["F -1.007 -0.566 2.384", "Si 0.541 -0.381 2.640", "F 0.755 -0.738 4.171", "F 0.936 1.143 2.508", "O 1.474 -1.380 1.804", "Si 1.957 -1.704 0.290", "F 2.895 -0.641 -0.436", "F 3.034 -2.863 0.574", "F 0.967 -2.481 -0.675", "O -0.822 2.083 -0.773", "P 0.411 1.163 -0.957", "O 1.649 2.100 -0.670", "O 0.498 0.805 -2.463", "O 0.379 -0.043 -0.058", "O -1.866 2.515 1.515", "O -1.994 -1.507 -0.696", "O -1.159 -0.953 -3.221", "H -1.202 2.224 0.172", "H 2.516 1.656 -0.663", "H -0.161 0.070 -2.800", "H -2.294 1.722 1.877", "H -1.210 2.773 2.182", "H -1.236 -1.022 -0.310", "H -2.775 -0.990 -0.447", "H -1.552 -1.244 -2.356", "H -0.731 -1.740 -3.593"], "intermediate 1": ["F -3.248 1.426 -2.390", "Si -2.794 1.684 -0.893", "F -1.715 2.843 -0.947", "F -4.057 2.267 -0.131", "O -2.259 0.332 -0.261", "Si -1.565 -0.208 1.158", "F -1.497 -1.779 0.537", "F -1.622 1.368 1.808", "F -2.491 -0.735 2.379", "O 1.091 1.802 2.498", "P 1.277 0.806 1.293", "O 1.120 1.667 0.010", "O 2.582 0.102 1.442", "O 0.109 -0.235 1.304", "O 0.655 -2.205 -1.094", "O 2.785 -2.130 0.300", "O 0.897 0.351 -2.147", "H 0.191 2.179 2.556", "H 1.021 1.152 -0.887", "H 1.931 -2.207 -0.283", "H 0.546 -2.980 -1.669", "H -0.139 -2.172 -0.516", "H 3.558 -2.137 -0.294", "H 2.749 -1.202 0.781", "H 0.123 0.596 -2.678", "H 0.752 -0.586 -1.876"], "saddle 2": ["F 2.896 -0.630 3.190", "Si 1.308 -0.601 3.157", "F 0.891 0.895 3.488", "F 0.826 -1.476 4.392", "O 0.796 -1.125 1.761", "Si -0.703 -1.313 0.925", "F -2.138 -1.058 0.089", "F -1.492 -0.824 2.292", "F -0.769 -2.928 0.934", "O 1.479 -0.146 -2.481", "P 1.459 -0.322 -0.999", "O 2.630 -1.312 -0.628", "O 1.713 0.991 -0.191", "O 0.094 -0.901 -0.536", "O -2.138 1.158 -1.559", "O -0.611 0.737 -3.547", "O -0.571 1.653 0.733", "H 0.277 0.354 -3.138", "H 2.690 -1.530 0.320", "H 0.861 1.395 0.202", "H -3.005 1.539 -1.776", "H -2.318 0.312 -1.097", "H -1.001 0.056 -4.125", "H -1.270 0.905 -2.762", "H -1.184 1.803 -0.016", "H -0.718 2.368 1.370"], "intermediate 2": ["F -3.111 0.465 -0.154", "Si -2.328 1.817 -0.492", "F -1.878 1.674 -2.011", "F -3.437 2.955 -0.482", "O -1.175 2.141 0.515", "Si 0.264 1.438 1.152", "F 0.283 2.452 2.471", "F 1.292 2.401 0.272", "F -0.580 0.252 2.043", "O -0.476 -1.639 -1.791", "P 0.324 -1.242 -0.541", "O -0.265 -2.013 0.695", "O 1.756 -1.752 -0.847", "O 0.306 0.246 -0.255", "O 3.654 -0.260 0.132", "O 1.836 0.620 1.840", "O -2.967 -1.970 -1.695", "H -1.513 -1.755 -1.735", "H -0.518 -1.397 1.425", "H 2.527 -1.212 -0.475", "H 4.018 0.381 -0.502", "H 4.420 -0.713 0.524", "H 1.707 -0.106 2.474", "H 2.570 0.350 1.215", "H -3.355 -1.904 -2.583", "H -3.352 -1.231 -1.193"], "saddle 3": ["F 2.630 2.407 3.253", "Si 1.579 1.228 3.060", "F 0.322 1.605 3.950", "F 2.254 -0.046 3.728", "O 1.133 1.028 1.556", "Si -0.312 -1.383 1.003", "F -1.144 -2.737 0.730", "F -0.480 -1.083 2.603", "F 1.176 -2.050 1.272", "O 1.046 -0.131 -2.728", "P 1.478 -0.560 -1.308", "O 2.168 -1.948 -1.614", "O 2.365 0.383 -0.565", "O 0.151 -0.810 -0.513", "O -2.786 0.357 -1.436", "O -0.775 1.609 -2.875", "O -1.717 -0.249 0.809", "H 0.304 0.598 -2.805", "H 2.686 -2.317 -0.876", "H 1.733 0.864 0.748", "H -3.086 -0.437 -1.911", "H -3.587 0.893 -1.302", "H -1.554 1.216 -2.415", "H -1.062 1.772 -3.788", "H -2.144 -0.023 -0.097", "H -2.378 -0.187 1.520"], "the products' complex": ["F -3.182 -0.644 2.785", "Si -2.071 -0.248 1.720", "F -0.669 -0.479 2.430", "F -2.181 -1.348 0.581", "O -2.341 1.237 1.249", "Si -0.154 -0.470 -2.066", "F -0.795 -1.028 -3.521", "F -1.494 0.407 -1.792", "F 1.033 0.307 -2.864", "O 1.472 1.603 1.208", "P 1.760 0.365 0.292", "O 0.481 0.110 -0.513", "O 2.948 0.748 -0.687", "O 2.238 -0.794 1.106", "O 0.950 -2.884 0.698", "O -0.592 2.992 0.352", "O 0.045 -2.043 -1.525", "H 0.244 -3.005 1.359", "H -0.588 3.104 -0.613", "H 2.769 1.485 -1.298", "H 0.511 -2.613 -0.195", "H 0.728 2.202 0.894", "H 1.517 -2.032 0.965", "H -0.222 -2.730 -2.156", "H -0.735 3.879 0.722", "H -1.674 1.879 0.869"], "saddle 4": ["F 1.433 -2.709 2.386", "Si 0.639 -1.488 1.726", "F -0.877 -1.986 1.653", "F 0.657 -0.362 2.856", "O 1.223 -1.030 0.345", "Si 2.967 0.810 0.184", "F 3.178 -0.045 -1.129", "F 3.336 0.056 1.528", "F 4.155 1.876 0.084", "O 0.158 3.623 -0.361", "P 0.205 2.047 -0.334", "O 0.021 1.530 -1.708", "O -0.760 1.533 0.751", "O 1.648 1.727 0.251", "O 0.135 -1.121 -1.803", "O -2.873 0.387 0.115", "O -2.332 -1.961 -1.198", "H 0.185 4.072 0.504", "H 0.030 -0.138 -1.942", "H -1.653 1.039 0.461", "H 0.660 -1.147 -0.763", "H -0.787 -1.476 -1.659", "H -2.713 -0.480 -0.335", "H -3.384 0.179 0.914", "H -2.940 -2.199 -1.917", "H -2.309 -2.735 -0.611"], "intermediate 3": ["F -0.666 0.819 3.774", "Si -0.345 1.213 2.269", "F 0.148 2.720 2.295", "F 0.906 0.339 1.842", "O -1.608 1.069 1.335", "Si -2.635 -0.005 0.566", "F -3.685 1.243 0.162", "F -1.595 -1.308 0.955", "F -3.800 -0.713 1.457", "O -0.305 -1.192 -2.170", "P 1.033 -0.517 -1.837", "O 1.767 -0.444 -3.221", "O 0.732 0.886 -1.277", "O 1.917 -1.344 -0.894", "O 2.531 2.255 -0.164", "O -2.408 -0.384 -1.055", "O 0.801 -2.563 0.950", "H 0.671 -3.491 0.697", "H 2.716 -0.219 -3.204", "H 1.485 1.431 -0.804", "H 2.874 1.823 0.636", "H 2.171 3.104 0.143", "H -1.169 -0.869 -1.690", "H -2.885 0.190 -1.676", "H -0.099 -2.171 0.997", "H 1.447 -1.871 -0.085"], "saddle 5": ["F -3.384 -0.035 -0.908", "Si -2.638 1.340 -1.201", "F -1.816 1.178 -2.552", "F -3.830 2.325 -1.605", "O -1.880 1.982 0.018", "Si -0.463 1.910 0.942", "F -0.533 3.288 1.802", "F 0.426 2.493 -0.338", "F -1.312 0.970 2.094", "O 0.616 -2.339 0.577", "P -0.722 -1.665 0.134", "O -1.403 -2.791 -0.743", "O -1.607 -1.598 1.437", "O -0.568 -0.352 -0.537", "O 2.992 0.672 0.165", "O 0.964 1.120 1.465", "O 2.694 -1.689 -0.912", "H 1.412 -2.142 -0.004", "H -2.269 -2.556 -1.123", "H -1.597 -0.701 1.851", "H 2.901 -0.224 -0.300", "H 3.100 1.353 -0.523", "H 0.878 0.520 2.221", "H 2.081 0.881 0.725", "H 2.481 -1.677 -1.861", "H 3.475 -2.262 -0.825"]}, "run_times": ["search by a learned potential (OrbMol-v2) plus a model of solvation (26 atoms): 719 s on 32 vCPUs (AMD EPYC).", "convergence of saddles, with the descents to their ends, by B3LYP-D4 in C-PCM water, in PySCF, 12 runs (26 atoms): 678 to 7,702 s each on 16 vCPUs (AMD EPYC, Intel Xeon).", "relaxation of the lowest candidates by B3LYP-D4 in C-PCM water, in PySCF, 8 runs (26 atoms): 89 to 768 s each on 16 vCPUs (AMD EPYC, Intel Xeon).", "vibrations by B3LYP-D4 in C-PCM water, in PySCF, 11 runs (26 atoms): 723 to 1,555 s each on 32 vCPUs (AMD EPYC, Intel Xeon).", "def2-TZVPD single points in PySCF, in four functionals in SMD water, and in ωB97M-V also in C-PCM and a vacuum, 15 runs (26 atoms): 721 to 1,452 s each on 8 vCPUs (AMD EPYC, Intel Xeon).", "search by a learned potential (OrbMol-v2) plus a model of solvation, 3 runs (6 to 9 atoms): 28 to 161 s each on 4 vCPUs (AMD EPYC).", "relaxation of the lowest candidates by B3LYP-D4 in C-PCM water, in PySCF, 6 runs (6 to 17 atoms): 16 to 437 s each on 4 vCPUs (AMD EPYC, Intel Xeon).", "vibrations by B3LYP-D4 in C-PCM water, in PySCF, 3 runs (6 to 9 atoms): 37 to 152 s each on 4 vCPUs (AMD EPYC).", "search by a learned potential (OrbMol-v2) plus a model of solvation, 3 runs (11 to 17 atoms): 78 to 428 s each on 16 vCPUs (AMD EPYC, Intel Xeon).", "vibrations by B3LYP-D4 in C-PCM water, in PySCF, 3 runs (11 to 17 atoms): 85 to 213 s each on 16 vCPUs (AMD EPYC).", "def2-TZVPD single points in PySCF, in four functionals in SMD water, and in ωB97M-V also in C-PCM and a vacuum, 6 runs (6 to 17 atoms): 64 to 293 s each on 4 vCPUs (AMD EPYC, Intel Xeon)."]}